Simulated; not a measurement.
{"material": "amorphous Ta₇₀Si₁₂Zr₁₂Ti₆ oxide", "family": "optical oxide films and glasses", "design": {"base": "Ta", "second": "Si", "second_percent": 12, "third": "Ti", "third_percent": 6, "fourth": "Zr", "fourth_percent": 12}, "nominal_atomic_percent": {"O": 70.15, "Si": 3.58, "Ta": 20.9, "Ti": 1.79, "Zr": 3.58}, "method": "One cell of this glass, which learned potentials quenched from the melt and DFT then relaxed. One cell's values scatter about the glass's. Springs kept the hot anions from pairing. So fast a quench leaves more disorder than a real glass has, and the composition may really crystallise or unmix. VASP then calculated the cells in r²SCAN+rVV10 at one k-point, without spin. A cell counts as relaxed if no force is over 0.15 eV/Å. A learned potential proposes how the ions follow a strain or a field, and directions in which it slides are pinned. That can leave one cell's modulus a fifth too high. The moduli are Voigt's averages, an upper bound. Neighbours are counted within 1.32 times the cation's usual distance to its three nearest anions, and their means are over the cations. The mean bond length averages each kind of bond's median. The formation energy is from the elements' crystals and molecules, whose runs had their own cutoff and k-meshes, with no correction. The electrons' responses are plain r²SCAN's. The spectrum is of independent electrons on a finer mesh, with the empty bands raised by HSE06's shift. Tauc's line is fitted where α is 30,000 to 200,000 per cm, and no gap is given where it ends well below the cells' lowest transitions. The index is at 633 nm, from ε∞ in a finite field, with that spectrum's dispersion.", "check_against_measurements": {"summary": "Against measurements on dense films and bulk glasses of oxides and oxynitrides, this method's mean error, and its root-mean-square error in a change, were: density 1% low and 5% (45 cases); Young's modulus 18% low and 21% (29 cases); index 1% high and 3% (34 cases); dielectric constant κ 3% low and 37% (76 cases); Tauc gap 13% low and 23% (31 cases, and 1 with no value). Over amorphous materials of all sorts, they were 1% high and 2% for 50 bond lengths, and 1% high and 13% for 53 coordination numbers. No formation energy or thermal conductivity was compared.", "properties": {"density": {"bar": "met", "least_change_taken_as_resolved": "12%"}, "Young's modulus": {"bar": "missed, with an error in a change of 21% (23% among films), against a bar of 11% and 64% for predicting no change", "least_change_taken_as_resolved": "26%"}, "refractive index": {"bar": "missed, with an error in a change of 4.1% among films, against a bar of 3.5% and 19% for predicting no change", "least_change_taken_as_resolved": "7%"}, "dielectric constant κ": {"bar": "missed, with an error in a change of 37% (45% among films), against a bar of 15% and 90% for predicting no change", "least_change_taken_as_resolved": "57%"}, "Tauc gap": {"bar": "missed, with an error in a change of 23%, against a bar of 9% and 39% for predicting no change", "least_change_taken_as_resolved": "26%"}, "mean bond length": {"bar": "missed, with an error in a change of 2.7% among films, against a bar of 2% and 22% for predicting no change", "least_change_taken_as_resolved": "4%"}, "mean coordination number": {"bar": "missed, with an error in a change of 13% (15% among films), against a bar of 10% and 69% for predicting no change", "least_change_taken_as_resolved": "17%"}}}, "atoms_in_the_cell": {"O": 70, "Si": 4, "Ta": 20, "Ti": 2, "Zr": 4}, "density_g_per_cm3": 6.25, "youngs_modulus_gpa": 79.64, "mean_coordination": 5.433, "mean_bond_length_angstrom": 1.948, "formation_energy_ev_per_atom": -3.09, "bulk_modulus_gpa": 55.859, "shear_modulus_gpa": 31.544, "failures": [], "structure_from_the_learned_potential": {"cubic_cell_side_angstrom": 11.259, "positions_angstrom": {"O": [[7.222, 2.878, 7.467], [6.583, 7.333, 9.934], [10.833, 3.492, 5.667], [2.907, 8.776, 6.043], [1.89, 7.723, 3.317], [5.889, 0.378, 7.665], [1.622, 11.058, 2.154], [4.261, 7.269, 2.037], [6.225, 10.117, 2.206], [4.163, 4.845, 8.9], [7.566, 9.566, 4.8], [1.924, 5.515, 10.704], [7.635, 9.279, 8.152], [9.087, 10.709, 6.766], [8.354, 8.2, 1.02], [4.816, 0.961, 10.474], [1.856, 3.824, 8.442], [9.041, 10.511, 2.438], [9.091, 2.592, 11.087], [8.431, 5.289, 3.545], [2.749, 11.09, 7.545], [8.214, 4.815, 9.757], [2.487, 2.234, 3.227], [7.149, 3.077, 1.83], [1.477, 10.335, 10.123], [9.866, 3.443, 8.318], [7.138, 0.798, 5.609], [6.958, 3.064, 4.772], [10.819, 0.7, 4.012], [9.281, 8.033, 3.524], [4.187, 9.832, 9.343], [3.848, 7.154, 10.09], [0.346, 9.201, 4.959], [11.074, 1.371, 9.811], [9.62, 9.474, 9.754], [0.183, 9.152, 2.273], [7.893, 5.437, 0.973], [0.252, 3.277, 3.017], [4.539, 4.924, 0.232], [6.809, 7.465, 2.935], [5.42, 9.617, 6.117], [4.946, 3.825, 5.92], [4.426, 2.34, 7.895], [4.659, 0.947, 2.133], [6.578, 5.508, 7.825], [2.653, 1.445, 9.421], [4.808, 7.574, 7.424], [0.221, 5.6, 7.629], [6.158, 3.151, 10.447], [3.04, 2.728, 0.579], [0.362, 10.239, 7.61], [6.711, 10.439, 10.972], [2.118, 3.226, 5.908], [10.653, 0.944, 1.039], [1.967, 0.317, 5.0], [0.393, 3.25, 0.348], [10.662, 6.433, 2.199], [2.345, 5.108, 2.034], [1.712, 7.978, 8.856], [11.056, 6.506, 5.165], [4.794, 7.429, 4.7], [3.548, 10.007, 3.448], [5.482, 5.285, 3.295], [3.718, 9.869, 0.704], [9.057, 5.503, 6.669], [2.146, 8.033, 0.573], [2.932, 5.77, 6.91], [4.557, 1.25, 5.03], [0.572, 1.575, 7.276], [10.078, 7.84, 7.249]], "Si": [[10.415, 6.395, 6.653], [5.287, 6.916, 3.246], [10.626, 2.1, 11.178], [4.483, 8.342, 6.002]], "Ta": [[8.167, 4.395, 7.932], [3.436, 3.981, 6.978], [7.662, 3.775, 0.029], [0.206, 3.441, 7.396], [1.564, 10.089, 6.066], [10.876, 11.034, 2.448], [3.257, 6.145, 0.662], [5.192, 11.015, 0.789], [5.889, 2.092, 6.25], [2.34, 9.275, 2.206], [7.708, 9.309, 2.998], [1.14, 0.489, 8.81], [5.358, 6.506, 8.821], [0.03, 7.654, 3.675], [7.185, 10.409, 6.514], [8.807, 6.655, 2.127], [2.685, 8.894, 10.151], [1.699, 3.381, 1.782], [4.253, 0.362, 8.653], [6.989, 4.151, 3.348]], "Ti": [[3.559, 0.686, 3.661], [9.674, 9.465, 7.94]], "Zr": [[2.024, 5.969, 8.758], [4.137, 3.142, 10.281], [7.769, 8.953, 10.318], [0.797, 2.237, 4.604]]}}, "structure_relaxed_by_dft": {"cubic_cell_side_angstrom": 11.217, "positions_angstrom": {"O": [[7.2, 2.854, 7.417], [6.563, 7.316, 9.93], [10.776, 3.521, 5.657], [2.884, 8.731, 6.023], [1.923, 7.653, 3.331], [5.882, 0.406, 7.612], [1.696, 11.007, 2.218], [4.25, 7.289, 2.03], [6.222, 10.084, 2.204], [4.151, 4.83, 8.854], [7.587, 9.488, 4.809], [1.927, 5.458, 10.682], [7.616, 9.239, 8.121], [9.05, 10.753, 6.789], [8.318, 8.155, 1.027], [4.762, 0.952, 10.431], [1.873, 3.817, 8.421], [9.05, 10.448, 2.417], [9.01, 2.514, 11.049], [8.408, 5.264, 3.556], [2.722, 11.042, 7.514], [8.181, 4.802, 9.752], [2.431, 2.243, 3.202], [7.064, 2.996, 1.794], [1.486, 10.329, 10.14], [9.836, 3.418, 8.323], [7.095, 0.781, 5.51], [6.925, 3.053, 4.727], [10.776, 0.691, 4.01], [9.272, 7.968, 3.504], [4.183, 9.789, 9.284], [3.824, 7.116, 10.048], [0.333, 9.168, 4.918], [11.013, 1.368, 9.769], [9.609, 9.467, 9.733], [0.242, 9.088, 2.253], [7.804, 5.359, 1.02], [0.193, 3.306, 3.005], [4.56, 4.904, 0.231], [6.8, 7.429, 2.939], [5.39, 9.608, 6.077], [4.938, 3.847, 5.86], [4.401, 2.338, 7.82], [4.631, 0.964, 2.12], [6.558, 5.484, 7.793], [2.641, 1.461, 9.352], [4.801, 7.559, 7.4], [0.207, 5.594, 7.632], [6.1, 3.105, 10.337], [2.987, 2.722, 0.585], [0.354, 10.201, 7.599], [6.712, 10.441, 10.921], [2.092, 3.243, 5.882], [10.692, 0.95, 1.053], [1.951, 0.327, 4.988], [0.335, 3.291, 0.334], [10.646, 6.375, 2.17], [2.37, 5.106, 2.063], [1.676, 7.969, 8.834], [11.036, 6.473, 5.161], [4.781, 7.386, 4.694], [3.594, 9.946, 3.475], [5.444, 5.254, 3.255], [3.736, 9.805, 0.695], [9.009, 5.493, 6.655], [2.148, 7.984, 0.576], [2.908, 5.783, 6.888], [4.516, 1.259, 4.985], [0.563, 1.57, 7.239], [10.039, 7.839, 7.207]], "Si": [[10.369, 6.38, 6.638], [5.274, 6.885, 3.238], [10.565, 2.095, 11.14], [4.464, 8.318, 5.977]], "Ta": [[8.141, 4.365, 7.918], [3.434, 3.986, 6.93], [7.579, 3.708, 0.02], [0.213, 3.439, 7.382], [1.552, 10.052, 6.041], [10.889, 10.975, 2.449], [3.259, 6.12, 0.668], [5.188, 10.99, 0.793], [5.87, 2.094, 6.183], [2.392, 9.195, 2.225], [7.707, 9.261, 2.984], [1.116, 0.471, 8.779], [5.352, 6.491, 8.794], [0.052, 7.59, 3.651], [7.161, 10.383, 6.475], [8.78, 6.587, 2.123], [2.684, 8.874, 10.117], [1.65, 3.405, 1.777], [4.24, 0.374, 8.605], [6.961, 4.128, 3.291]], "Ti": [[3.511, 0.67, 3.625], [9.626, 9.458, 7.918]], "Zr": [[2.017, 5.964, 8.736], [4.061, 3.135, 10.23], [7.761, 8.932, 10.305], [0.754, 2.251, 4.587]]}}, "run_times": ["melt and quench on the learned potential PET-MAD-S 1.6 (with VASP's single points, to correct its pressure), 6 runs (97 to 104 atoms): 3,702 to 4,556 s each on 4 vCPUs (Intel Xeon).", "r²SCAN+rVV10 relaxation in VASP, 6 runs (97 to 104 atoms): 360 to 1,018 s each on 16 vCPUs (AMD EPYC, Intel Xeon).", "r²SCAN response to a field in VASP, 4 runs (97 to 104 atoms): 1,756 to 3,947 s each on 16 vCPUs (AMD EPYC, Intel Xeon).", "r²SCAN+rVV10 force constants in VASP, 4 runs (97 to 104 atoms): 629 to 714 s each on 16 vCPUs (AMD EPYC, Intel Xeon).", "r²SCAN+rVV10 elastic constants in VASP, 6 runs (97 to 104 atoms): 946 to 1,666 s each on 16 vCPUs (AMD EPYC, Intel Xeon).", "HSE06 levels in VASP, 4 runs (97 to 104 atoms): 217 to 333 s each on 16 vCPUs (AMD EPYC, Intel Xeon).", "r²SCAN optical spectrum in VASP, 4 runs (97 to 104 atoms): 917 to 960 s each on 16 vCPUs (AMD EPYC, Intel Xeon).", "r²SCAN response to a field in VASP (again, by damped steps, as the Born charges had missed their sum rule), 2 runs (101 to 104 atoms): 3,770 to 6,180 s each on 16 vCPUs (AMD EPYC)."]}